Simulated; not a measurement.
{"material": "amorphous Zn₅₃Sn₃₉Ga₈ oxide", "nominal_atomic_percent": {"Ga": 3.29, "O": 58.85, "Sn": 16.05, "Zn": 21.81}, "how_its_cells_were_made": "The learned potential PET-MAD-S 1.6 cooled 6 melts of about 101 atoms (starting temperature 3300 to 3600 K) at 72 to 80 K/ps, with its pressure corrected to DFT's, to 45% of their starting temperature, and then to 300 K in a few ps. VASP, in r²SCAN+rVV10 without spin, then relaxed each glass's atoms and volume at 0 K. Springs kept the hot anions from pairing. So fast a quench leaves more disorder than a real glass has, and the composition may really crystallise or unmix.", "cell": "Number 5 of 6. One cell's values scatter about the glass's.", "atoms_in_the_cell": {"Ga": 2, "O": 57, "Sn": 16, "Zn": 22}, "structure": {"method": "A learned potential's quench, last relaxed in r²SCAN+rVV10 by our DFT code.", "cubic_cell_side_angstrom": 10.655, "positions_angstrom": {"Ga": [[2.96, 7.89, 2.85], [4.72, 5.59, 2.23]], "O": [[7.46, 6.57, 6.28], [1.02, 0.47, 6.39], [5.6, 0.14, 5.95], [0.03, 9.89, 9.37], [7.08, 9.09, 3.87], [0.81, 7.07, 9.98], [2.4, 8.38, 4.63], [8.81, 4.22, 7.33], [5.91, 8.07, 9.23], [8.55, 7.39, 9.1], [3.98, 1.63, 1.06], [3.15, 0.59, 4.4], [8.1, 4.24, 2.11], [10.61, 6.42, 7.03], [6.61, 9.82, 1.07], [0.63, 5.96, 4.55], [1.66, 10.52, 1.32], [4.87, 0.36, 9.41], [1.38, 7.79, 1.95], [4.8, 7.95, 5.88], [4.25, 3.08, 8.98], [6.09, 6.57, 3.32], [8.5, 0.26, 6.07], [2.84, 5.59, 6.76], [3.2, 4.51, 1.13], [0.84, 4.72, 9.02], [3.31, 6.09, 3.42], [5.28, 3.86, 2.7], [7.27, 7.34, 1.04], [7.96, 10.54, 9.59], [2.9, 3.28, 4.09], [8.71, 0.44, 3.36], [8.78, 4.63, 10.19], [0.82, 3.28, 6.46], [3.38, 6.0, 9.32], [3.53, 10.28, 7.3], [9.38, 2.09, 8.8], [10.27, 9.13, 4.62], [5.83, 1.39, 3.27], [8.68, 4.62, 4.77], [0.47, 1.77, 4.04], [6.63, 2.61, 0.15], [1.59, 8.34, 7.26], [6.74, 1.98, 7.94], [3.85, 2.44, 6.31], [6.39, 4.81, 8.16], [2.64, 9.33, 9.72], [1.85, 1.42, 8.96], [9.11, 7.16, 3.09], [5.22, 4.8, 5.54], [10.17, 1.9, 0.97], [4.34, 9.28, 3.17], [6.75, 2.7, 5.26], [4.31, 7.42, 1.4], [9.56, 9.15, 1.04], [5.58, 5.2, 0.45], [0.58, 4.82, 1.72]], "Sn": [[10.28, 4.75, 5.92], [7.11, 0.65, 4.7], [0.71, 7.75, 5.51], [0.94, 8.89, 0.29], [5.94, 8.36, 2.25], [1.97, 1.98, 5.36], [4.63, 3.36, 0.27], [7.78, 3.37, 8.98], [9.01, 9.13, 3.03], [1.78, 6.47, 8.2], [1.58, 10.25, 8.1], [3.94, 9.66, 5.36], [7.15, 4.56, 6.17], [4.86, 3.06, 4.53], [7.87, 8.72, 10.38], [4.81, 1.41, 7.73]], "Zn": [[7.9, 5.71, 3.37], [6.91, 2.76, 2.23], [6.97, 6.85, 8.1], [7.48, 5.47, 0.68], [4.02, 0.59, 2.65], [1.72, 5.24, 0.09], [4.8, 6.81, 10.23], [9.83, 5.97, 9.18], [0.61, 2.84, 8.45], [4.43, 9.2, 8.86], [9.73, 3.69, 1.2], [8.26, 0.67, 7.84], [4.22, 4.7, 7.87], [0.58, 1.11, 2.3], [2.79, 0.71, 10.52], [10.14, 0.45, 5.1], [6.36, 0.69, 10.56], [2.13, 4.45, 2.85], [9.77, 0.75, 10.22], [3.88, 6.29, 5.31], [6.53, 7.67, 5.12], [0.12, 6.43, 2.63]]}}, "density": {"method": "The volume that VASP's r²SCAN+rVV10 gave after the learned potential's quench.", "known_error": "It was 4% from the measured density (root mean square) in 45 oxide glasses and dense films.", "g_per_cm3": 6.03}, "thermal_conductivity": {"method": "Calculated by the harmonic theory of Allen and Feldman, in r²SCAN+rVV10 without spin, by our plane-wave PAW DFT code. That relaxed the cell's atoms again at its volume, to 0.003 eV/Å, and found its force constants by perturbation theory, at 500 eV and Γ. They were interpolated to 4×4×4 wavevectors, with the long-ranged forces of the Born charges. A mode's diffusivity sums its couplings to the others by the heat flux, and we gave that sum's delta function a Gaussian's standard deviation of 1 meV, which is four spacings of the lower half of the modes. The modes have Bose–Einstein statistics, and the structure is frozen at every temperature. Anharmonicity, the long free paths of sound waves, any electrons' heat and a film's interfaces are left out.", "known_error": "It usually reads low, and it failed its check on films. For about 55 bulk oxide glasses at room temperature, it gave a median 0.8 of the measured value, and 0.65 to 1.1 for eight in ten. About a quarter of those were measured as diffusivities, which we multiplied by our own heat capacities. For 19 oxide and nitride films the median was 0.8 too, but that range was 0.5 to 1.6, and it predicted the changes between one laboratory's films no better than assuming none. In–Zn and In–Ga–Zn oxides read 0.45 to 0.75, and no oxide of Hf or Zr could be checked. Other temperatures are nearly unchecked, and the cold values can be much lower still, as Si₃N₄'s was at 100 K.", "at_300_k_w_per_m_k": 0.784, "along_x_y_and_z_at_300_k_w_per_m_k": [0.739, 0.776, 0.836], "by_temperature_w_per_m_k": {"100 K": 0.441, "150 K": 0.578, "200 K": 0.672, "250 K": 0.738, "300 K": 0.784, "400 K": 0.84, "500 K": 0.871, "600 K": 0.89}}, "dielectric_response": {"method": "Perturbation theory in r²SCAN+rVV10 by our DFT code, on a shifted 2×2×2 mesh, with the ions' part from the harmonic modes at Γ. One soft mode can dominate that part in a cell.", "known_error": "These weren't themselves checked against measurements. In 356 oxide cells both constants were a median 2% above those of a method in VASP, whose static constant erred by about 25% against measured oxides. That one was 1.6 to 1.8 times too high for five of nine films with much La or Zr, and only 0.4 to 0.6 of the four highest measured constants, those of Nb₂O₅, SrTa₂O₆, LaLuO₃ and a bismuth borate.", "electronic_dielectric_constant": 4.17, "static_dielectric_constant": 13.9, "mean_born_charges_e": {"Ga": 3.05, "O": -2.05, "Sn": 3.98, "Zn": 2.14}}, "run_times": ["r²SCAN+rVV10 relaxation, perturbation theory with a field and Allen–Feldman sums in our DFT code (97 atoms): 641 s on 16 vCPUs (AMD EPYC)."]}